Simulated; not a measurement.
{"formula": "Tl2NpO4", "space_group": "I4/mmm", "property": "band gap", "method": {"name": "HSE06, without phonons or spin–orbit coupling", "program": "dft", "known_error": "We have no test on such magnets, and in our tests on four magnetic dioxides of actinides HSE06 missed the measured gap by 0.3 eV on average."}, "notes": ["Whether the gap is direct is judged in the zone of the magnetic cell, which is twice as large as the crystal's primitive cell and folds its bands.", "Spin–orbit coupling, which is left out, splits a partly filled f shell, and may change this gap markedly.", "The remaining notes are on the crystal's structure and ground state.", "A partly filled 5f shell has several states in r²SCAN, and a calculation can end in one that is up to 0.1 eV per atom above the lowest, with another gap and another ranking of the magnetic orders.", "The ground state's moments on neptunium are the spins alone, without the orbital moments that spin–orbit coupling brings. The real moments on neptunium, and their order, may be quite different, or they may vanish.", "r²SCAN puts the filled 5f levels of neptunium too high and the empty ones too low, so the real gap may be much wider than r²SCAN's, as it was by 1.5 to 2 eV in our tests of three dioxides.", "r²SCAN can choose the wrong magnetic order, or give one to a crystal that really has none."], "values": {"band_gap_eV": 2.8, "gap_type": "direct", "least_direct_gap_eV": 2.8, "band_gap_with_spin_orbit_eV": null}, "structure": {"cell": {"a": 4.329, "c": 13.913}, "sites": [["Tl", "4e", 0, 0, 0.3492], ["Np", "2a", 0, 0, 0], ["O", "4c", 0, 0.5, 0], ["O", "4e", 0, 0, 0.1358]], "relaxed_in": "r²SCAN", "starting_structure": "a calculated one from the Alexandria database"}, "ground_state": {"method": "r²SCAN", "program": "dft", "energy_above_hull_meV_per_atom": 0, "band_gap_eV": 1.55, "band_gap_with_spin_orbit_eV": 1.06, "magnetic_order": "antiferromagnetic"}, "notes_on_the_results": {"notes": ["HSE06 with spin–orbit coupling isn't set up here for magnets. The change that the coupling makes in r²SCAN would leave a gap of 2.31 eV, but what it does to this partly filled shell there needn't hold in HSE06."]}, "run_times": {"this_property": ["HSE06 single point with band energies, 2 runs (14 atoms, 36 k-points, bands at 3 k-points, spin-polarised): 3.2 to 5.0 min each on 16 vCPUs (Intel Xeon).", "PBEsol+U single point, 2 runs (14 atoms, 3×3×3 k-mesh, spin-polarised): 12 to 31 s each on 4 vCPUs (Intel Xeon).", "PBEsol+U search for the lowest filling of the orbitals (14 atoms, 3×3×3 k-mesh, spin-polarised, light settings): 18 s on 4 vCPUs (Intel Xeon).", "Together these used 2.3 vCPU-hours."]}}